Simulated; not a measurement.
{"series": "on hydroxylated α-Al₂O₃(0001), with 15.3 bridging OH per nm²: InMe₃ loses one Me after another, the first as it arrives from the gas", "what_changes": "the number of ligands already lost", "about": "These values are gathered from the members' own records, and the series may have further members that aren't given here. A pair of members is compared in the methods that have both. The methods disagree on it if two put it in opposite orders, each by more than any stated margin, and it's otherwise too close to tell if one is within that margin. Signs are counted likewise. A percentage is null where the mean size is within the margin. Agreement between methods doesn't show that they're right.", "quantities": [{"quantity": "the barrier from the lowest earlier minimum on the surface to the saddle, in eV", "methods_and_checks": ["Plane-wave PAW DFT on slabs in the DFT code, with no zero-point terms. A learned potential proposed the structures, r²SCAN+rVV10 converged them, and any other method is a single point on those. This sort of step missed our check against measurements. Against 4 measured apparent activation energies, of silanes with silica's OH and of water with Al–CH₃, with zero-point terms added, r²SCAN+rVV10 was off by 0.27 eV on average (31% of their mean size), and too low in 2. On the same structures the error was 0.26 eV (30%) in HSE06-D3(BJ), 0.28 eV (33%) in rev-vdW-DF2, 0.48 eV (56%) in RPBE. Of 5 differences over 0.3 eV between those cases, r²SCAN+rVV10 had the right sign in 3, and was off by 0.45 eV (55%) on average. One reference was measured in supercritical CO₂, and one is our slope through two measured rates. No barrier of a metal precursor, or on a nitride, was checked. As a rough test of energies, one molecule's ligand exchanges in r²SCAN+rVV10 released this share of a whole cycle's measured heat, which includes the film's condensation: 72% for Al₂O₃. RPBE has no dispersion term, so can put a state that dispersion binds, as it does a large adsorbed molecule, far too high. The methods' agreement is therefore also counted without it."], "members": [{"member": "0", "r²SCAN+rVV10": 1.01, "HSE06-D3(BJ)": 1.11, "rev-vdW-DF2": 1.03, "RPBE": 1.23, "ωB97M-V": 1.19}, {"member": "1", "r²SCAN+rVV10": 0.9, "HSE06-D3(BJ)": 0.96, "rev-vdW-DF2": 0.96, "RPBE": 1.13, "ωB97M-V": 1.1}], "agreement": {"margin": 0.03, "all methods but RPBE": {"on_each_member's_sign": {"agree": 2, "disagree": 0}, "on_each_pair's_order": {"agree": 1, "disagree": 0}}, "all methods": {"on_each_member's_sign": {"agree": 2, "disagree": 0}, "on_each_pair's_order": {"agree": 1, "disagree": 0}}, "HSE06-D3(BJ) against r²SCAN+rVV10": {"on_each_member's_sign": {"agree": 2, "disagree": 0}, "on_each_pair's_order": {"agree": 1, "disagree": 0}, "mean_difference": 0.08, "mean_absolute_difference_as_percent_of_the_mean_size": 8.4, "mean_absolute_difference_in_changes_between_members_as_percent_of_their_mean_size": 36.4}, "rev-vdW-DF2 against r²SCAN+rVV10": {"on_each_member's_sign": {"agree": 2, "disagree": 0}, "on_each_pair's_order": {"agree": 1, "disagree": 0}, "mean_difference": 0.04, "mean_absolute_difference_as_percent_of_the_mean_size": 4.2, "mean_absolute_difference_in_changes_between_members_as_percent_of_their_mean_size": 36.4}, "ωB97M-V against r²SCAN+rVV10": {"on_each_member's_sign": {"agree": 2, "disagree": 0}, "on_each_pair's_order": {"agree": 1, "disagree": 0}, "mean_difference": 0.19, "mean_absolute_difference_as_percent_of_the_mean_size": 19.9, "mean_absolute_difference_in_changes_between_members_as_percent_of_their_mean_size": 18.2}, "RPBE against r²SCAN+rVV10": {"on_each_member's_sign": {"agree": 2, "disagree": 0}, "on_each_pair's_order": {"agree": 1, "disagree": 0}, "mean_difference": 0.225, "mean_absolute_difference_as_percent_of_the_mean_size": 23.6, "mean_absolute_difference_in_changes_between_members_as_percent_of_their_mean_size": 9.1}}}, {"quantity": "the largest rise on the whole way from the reactants to the products, any desorption included, in eV", "methods_and_checks": ["Plane-wave PAW DFT on slabs in the DFT code, with no zero-point terms. A learned potential proposed the structures, r²SCAN+rVV10 converged them, and any other method is a single point on those. This sort of step missed our check against measurements. Against 4 measured apparent activation energies, of silanes with silica's OH and of water with Al–CH₃, with zero-point terms added, r²SCAN+rVV10 was off by 0.27 eV on average (31% of their mean size), and too low in 2. On the same structures the error was 0.26 eV (30%) in HSE06-D3(BJ), 0.28 eV (33%) in rev-vdW-DF2, 0.48 eV (56%) in RPBE. Of 5 differences over 0.3 eV between those cases, r²SCAN+rVV10 had the right sign in 3, and was off by 0.45 eV (55%) on average. One reference was measured in supercritical CO₂, and one is our slope through two measured rates. No barrier of a metal precursor, or on a nitride, was checked. As a rough test of energies, one molecule's ligand exchanges in r²SCAN+rVV10 released this share of a whole cycle's measured heat, which includes the film's condensation: 72% for Al₂O₃. RPBE has no dispersion term, so can put a state that dispersion binds, as it does a large adsorbed molecule, far too high. The methods' agreement is therefore also counted without it."], "members": [{"member": "0", "r²SCAN+rVV10": 1.01, "HSE06-D3(BJ)": 1.11, "rev-vdW-DF2": 1.03, "RPBE": 1.23, "ωB97M-V": 1.19}, {"member": "1", "r²SCAN+rVV10": 0.9, "HSE06-D3(BJ)": 0.96, "rev-vdW-DF2": 0.96, "RPBE": 1.13, "ωB97M-V": 1.1}], "agreement": {"margin": 0.03, "all methods but RPBE": {"on_each_member's_sign": {"agree": 2, "disagree": 0}, "on_each_pair's_order": {"agree": 1, "disagree": 0}}, "all methods": {"on_each_member's_sign": {"agree": 2, "disagree": 0}, "on_each_pair's_order": {"agree": 1, "disagree": 0}}, "HSE06-D3(BJ) against r²SCAN+rVV10": {"on_each_member's_sign": {"agree": 2, "disagree": 0}, "on_each_pair's_order": {"agree": 1, "disagree": 0}, "mean_difference": 0.08, "mean_absolute_difference_as_percent_of_the_mean_size": 8.4, "mean_absolute_difference_in_changes_between_members_as_percent_of_their_mean_size": 36.4}, "rev-vdW-DF2 against r²SCAN+rVV10": {"on_each_member's_sign": {"agree": 2, "disagree": 0}, "on_each_pair's_order": {"agree": 1, "disagree": 0}, "mean_difference": 0.04, "mean_absolute_difference_as_percent_of_the_mean_size": 4.2, "mean_absolute_difference_in_changes_between_members_as_percent_of_their_mean_size": 36.4}, "ωB97M-V against r²SCAN+rVV10": {"on_each_member's_sign": {"agree": 2, "disagree": 0}, "on_each_pair's_order": {"agree": 1, "disagree": 0}, "mean_difference": 0.19, "mean_absolute_difference_as_percent_of_the_mean_size": 19.9, "mean_absolute_difference_in_changes_between_members_as_percent_of_their_mean_size": 18.2}, "RPBE against r²SCAN+rVV10": {"on_each_member's_sign": {"agree": 2, "disagree": 0}, "on_each_pair's_order": {"agree": 1, "disagree": 0}, "mean_difference": 0.225, "mean_absolute_difference_as_percent_of_the_mean_size": 23.6, "mean_absolute_difference_in_changes_between_members_as_percent_of_their_mean_size": 9.1}}}, {"quantity": "the reaction energy, in eV", "methods_and_checks": ["Plane-wave PAW DFT on slabs in the DFT code, with no zero-point terms. A learned potential proposed the structures, r²SCAN+rVV10 converged them, and any other method is a single point on those. This sort of step missed our check against measurements. Against 4 measured apparent activation energies, of silanes with silica's OH and of water with Al–CH₃, with zero-point terms added, r²SCAN+rVV10 was off by 0.27 eV on average (31% of their mean size), and too low in 2. On the same structures the error was 0.26 eV (30%) in HSE06-D3(BJ), 0.28 eV (33%) in rev-vdW-DF2, 0.48 eV (56%) in RPBE. Of 5 differences over 0.3 eV between those cases, r²SCAN+rVV10 had the right sign in 3, and was off by 0.45 eV (55%) on average. One reference was measured in supercritical CO₂, and one is our slope through two measured rates. No barrier of a metal precursor, or on a nitride, was checked. As a rough test of energies, one molecule's ligand exchanges in r²SCAN+rVV10 released this share of a whole cycle's measured heat, which includes the film's condensation: 72% for Al₂O₃. RPBE has no dispersion term, so can put a state that dispersion binds, as it does a large adsorbed molecule, far too high. The methods' agreement is therefore also counted without it."], "members": [{"member": "0", "r²SCAN+rVV10": -1.67, "HSE06-D3(BJ)": -1.67, "rev-vdW-DF2": -1.45, "RPBE": -0.7, "ωB97M-V": -1.63}, {"member": "1", "r²SCAN+rVV10": -0.45, "HSE06-D3(BJ)": -0.41, "rev-vdW-DF2": -0.41, "RPBE": -0.69, "ωB97M-V": -0.38}], "agreement": {"margin": 0.03, "all methods but RPBE": {"on_each_member's_sign": {"agree": 2, "disagree": 0}, "on_each_pair's_order": {"agree": 1, "disagree": 0}}, "all methods": {"on_each_member's_sign": {"agree": 2, "disagree": 0}, "on_each_pair's_order": {"agree": 0, "disagree": 0, "too_close_to_tell": 1}}, "HSE06-D3(BJ) against r²SCAN+rVV10": {"on_each_member's_sign": {"agree": 2, "disagree": 0}, "on_each_pair's_order": {"agree": 1, "disagree": 0}, "mean_difference": 0.02, "mean_absolute_difference_as_percent_of_the_mean_size": 1.9, "mean_absolute_difference_in_changes_between_members_as_percent_of_their_mean_size": 3.3}, "rev-vdW-DF2 against r²SCAN+rVV10": {"on_each_member's_sign": {"agree": 2, "disagree": 0}, "on_each_pair's_order": {"agree": 1, "disagree": 0}, "mean_difference": 0.13, "mean_absolute_difference_as_percent_of_the_mean_size": 12.3, "mean_absolute_difference_in_changes_between_members_as_percent_of_their_mean_size": 14.8}, "ωB97M-V against r²SCAN+rVV10": {"on_each_member's_sign": {"agree": 2, "disagree": 0}, "on_each_pair's_order": {"agree": 1, "disagree": 0}, "mean_difference": 0.055, "mean_absolute_difference_as_percent_of_the_mean_size": 5.2, "mean_absolute_difference_in_changes_between_members_as_percent_of_their_mean_size": 2.5}, "RPBE against r²SCAN+rVV10": {"on_each_member's_sign": {"agree": 2, "disagree": 0}, "on_each_pair's_order": {"agree": 0, "disagree": 0, "too_close_to_tell": 1}, "mean_difference": 0.365, "mean_absolute_difference_as_percent_of_the_mean_size": 57.1, "mean_absolute_difference_in_changes_between_members_as_percent_of_their_mean_size": 99.2}}}]}